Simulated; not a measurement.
{"formula": "Mg2P2O7", "space_group": "C2/m", "property": "point defect", "of": {"defect": "interstitial Li"}, "method": {"name": "HSE06 supercell at one k-point, with the atoms held where r²SCAN left them after a search in PBEsol, and corrected for its size", "program": "VASP 6.6.1, with our DFT code for the band gap and the permittivities, and pydefect 0.10.1 for the correction", "known_error": "This sort of defect wasn't checked systematically, but donors' levels deeper than 0.1 eV were 0.3 eV from measured ones on average, and anion vacancies' 0.5 eV."}, "notes": ["Charges from +1 to −1 were calculated, in a supercell of 88 atoms whose images lie 9.8 Å apart. There, at one mean-value k-point, away from Γ, VASP relaxed seven defect structures with PBEsol, and then, with r²SCAN, the best at each charge that the defect held. A relaxation stops, often at its first step in the second functional, once it is predicted to gain under 4 meV more in the first or 8 meV in the second, and that gain is counted. One that runs out of steps may have up to 50 meV left. The size correction (after Kumagai and Oba) uses a static permittivity of 6.1 to 11.6 by axis.", "Only its likeliest places were calculated, so a lower one may have been missed. Only the nearest neighbours are listed, so longer bonds may be left out.", "The remaining notes are on the crystal's structure and ground state.", "The gap in r²SCAN is typically 20 to 30% too narrow, by our tests."], "caution": "Some of these results are doubtful; see the notes after them.", "structure": {"cell": {"a": 6.462, "b": 8.288, "c": 4.507, "beta": 103.66}, "sites": [["Mg", "4g", 0, 0.3121, 0], ["P", "4i", 0.2198, 0, 0.4065], ["O", "2c", 0, 0, 0.5], ["O", "4i", 0.3811, 0, 0.7131], ["O", "8j", 0.2264, 0.1524, 0.2203]], "relaxed_in": "r²SCAN", "starting_structure": "a calculated one from the Materials Project"}, "values": {"host_band_gap_eV": 7.5, "stable_charges": [1, 0], "further_charges_may_be_stable": true, "transition_levels": [{"charges": "+1/0", "above_valence_band_eV": 6.29, "below_conduction_band_eV": 1.21}]}, "ground_state": {"method": "r²SCAN", "program": "our DFT code", "energy_above_hull_meV_per_atom": 0, "magnetic_order": "none"}, "notes_on_the_results": {"notes": ["VASP then ran HSE06 on two of the defect's structures and on the perfect cell, with the atoms held. Those are the states that were stable in r²SCAN or might become so, and the hybrid hasn't tested any other charge. The valence-band top is the perfect cell's highest level, moved by r²SCAN's step from its k-point to the true top, and the gap of 7.5 eV is HSE06's by our DFT code.", "As the Fermi level rises through the gap, the defect's charge goes from +1 to 0. (+1/0) lies 6.29 eV above the valence-band top and 1.21 eV below the conduction-band bottom. No negative state was found to be stable in the gap (but no starting structure put a second electron into the first one's distortion).", "Counting from the valence-band top, the study from r²SCAN's energies, in the same gap, has (+1/0) at 5.12 eV. That study's energy at a charge of 0 isn't plain r²SCAN's, whose self-interaction tends to spread a carrier. The trapped electron's energy is taken from its orbital, as calculated in the same structure without that carrier. Not all of that study's levels are settled.", "At a charge of +1, it has 7 O at 2.01 to 2.37 Å. At a charge of 0, with one unpaired electron and 83% of the atoms' spin on one P and two O, it has 5 O at 1.82 to 2.20 Å, and one O atom has moved 0.9 Å towards it.", "With self-interaction taken out, the study in r²SCAN traps an electron 2.37 eV from the conduction-band bottom, at a charge of 0. Methods can differ by half an eV or more on such a carrier, even on one structure.", "HSE06 often makes so wide a gap too narrow, by a few tenths of an eV or, in the widest, by over 2 eV, so levels may lie further from one edge or both than is given, and one just inside the true gap may be missed.", "Another form of this crystal is 4 meV per atom lower, so this one may be unstable to a distortion that this supercell can't hold."]}, "run_times": {"this_property": ["Our DFT code, r²SCAN single point (11 atoms, 80 k-points): 5 s on 4 vCPUs (AMD EPYC).", "Our DFT code, HSE06 single point with band energies (11 atoms, 48 k-points, bands at 2 k-points): 16 s on 16 vCPUs (AMD EPYC).", "Our DFT code, r²SCAN single point with band energies (11 atoms, 192 k-points, bands at 4 k-points): 6 s on 4 vCPUs (AMD EPYC).", "Our DFT code, r²SCAN DFPT Γ-point phonons, permittivity and Born charges with their ground state (11 atoms, 80 k-points, further k-points of its own for the field's response): 13 s on 16 vCPUs (AMD EPYC).", "pydefect, finite-size charge corrections, 13 runs: 2 to 4 s each on 4 vCPUs, summing to 36 s.", "Its runs, timed or not, include those on the perfect crystal, and the semilocal search for the defect's structures."]}}